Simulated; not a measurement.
{"formula": "Zr3WN6", "space_group": "Cmc2_1", "property": "relaxed structure and formation energy", "method": {"name": "r²SCAN", "program": "dft", "known_error": "On compounds other than oxides and halides in our tests, it missed measured formation enthalpies by 0.06 eV per atom and volumes by 1.6% on average. Its competing phases and elements may have used any of our builds. Put on one zero, their energies agreed within 0.13 meV per atom in nine of ten, but about one magnetic run in fifty ended in another state."}, "notes": ["A learned potential took the relaxation's first steps, and DFT finished it. No distortion of lower symmetry was looked for, except any that an order of spins or orbitals brings, so the crystal may be unstable against one.", "The values with spin–orbit coupling rest on a further run, with no atom moved. All the others leave it out.", "The hull is built from a list of measured and predicted phases of these elements, in the same method. Most of those were relaxed by a learned potential and then loosely by DFT, which in a few left the potential's cell as it was.", "In our tests the cohesive energies of 22 transition metals missed by 0.4 eV per atom on average, and a compound carries its elements' errors in proportion.", "A label such as Zr1 counts that element's sites, in the structure's order.", "The formation energy is relative to ω-Zr (lower in r²SCAN than its usual form), bcc W and N₂ molecules.", "Our list of phases has no other structure of this formula, so none was compared.", "The gap in r²SCAN is typically 20 to 30% too narrow, by our tests."], "values": {"formation_energy_eV_per_atom": -1.418, "energy_above_hull_meV_per_atom": 0, "cohesive_energy_eV_per_atom": 6.8, "band_gap_eV": 1.98, "gap_is_direct": false, "least_direct_gap_eV": 2.27, "density_g_per_cm3": 7.2, "volume_Å3_per_atom": 12.5, "magnetic_order": "none", "formation_energy_with_spin_orbit_eV_per_atom": -1.414, "band_gap_with_spin_orbit_eV": 1.97, "least_direct_gap_with_spin_orbit_eV": 2.27, "dimensions_of_bonding": 3, "is_polar": true, "nearest_neighbours_Å": {"W–N": 1.83, "Zr–N": 2.09}, "neighbours": {"Zr1": "7 N at 2.19 to 2.43 Å, 1 W at 3.15 Å and 8 Zr at 3.36 to 3.78 Å", "Zr2": "7 N at 2.09 to 2.52 Å, 4 W at 3.23 to 3.66 Å and 6 Zr at 3.36 to 3.78 Å", "W": "4 N (2 at 1.83, 1 at 1.87 and 1 at 1.89 Å) and 9 Zr at 3.15 to 3.66 Å [WN₄ tetrahedron, angles 100 to 118°]", "N1 and N4": "1 W at 1.83 to 1.89 Å and 3 Zr at 2.18 to 2.50 Å", "N2": "1 W at 1.87 Å and 4 Zr (2 at 2.43 and 2 at 2.52 Å)", "N3": "4 Zr at 2.09 to 2.21 Å"}, "lowest_mixture_of_other_formulas": [{"formula": "Zr3N4", "space_group": "Pnma", "share_of_atoms": 0.7, "formation_energy_eV_per_atom": -1.806, "structure_is_from": "the Materials Project"}, {"formula": "W2N3", "space_group": "Cm", "share_of_atoms": 0.25, "formation_energy_eV_per_atom": -0.562, "structure_is_from": "the Materials Project"}, {"formula": "N2", "space_group": "Pa-3", "share_of_atoms": 0.05, "formation_energy_eV_per_atom": -0.016, "structure_is_from": "the Materials Project"}], "energy_above_that_mixture_meV_per_atom": -13}, "structure": {"cell": {"a": 8.592, "b": 10.934, "c": 5.321}, "sites": [["Zr", "4a", 0, 0.0951, 0], ["Zr", "8b", 0.1953, 0.4041, 0.0538], ["W", "4a", 0, 0.299, 0.5816], ["N", "4a", 0, 0.2875, 0.2274], ["N", "4a", 0, 0.4568, 0.7186], ["N", "8b", 0.1616, 0.019, 0.2777], ["N", "8b", 0.1631, 0.2299, 0.7531]], "relaxed_in": "r²SCAN", "before_relaxation": {"source": "a calculated one from the Alexandria database", "space_group": "Cmc2_1", "cell": {"a": 8.668, "b": 11.015, "c": 5.36}, "sites": [["Zr", "4a", 0, 0.0948, 0], ["Zr", "8b", 0.1945, 0.4041, 0.0569], ["W", "4a", 0, 0.2989, 0.5843], ["N", "4a", 0, 0.2873, 0.2295], ["N", "4a", 0, 0.4576, 0.7206], ["N", "8b", 0.1617, 0.0193, 0.2789], ["N", "8b", 0.1637, 0.23, 0.7565]]}}, "notes_on_the_results": {"notes": ["Through its 7 N, Zr1 shares edges with 8 Zr and 1 W, and corners with 2 Zr and 1 W. Through its 7 N, Zr2 shares a face with 1 Zr, edges with 5 Zr and 1 W, and corners with 5 Zr and 3 W. Through its 4 N, W shares edges with 3 Zr, and corners with 7 Zr.", "The relaxed crystal is itself among the listed phases, one built by analogy with a form of Th₃WN₆.", "No moments survive from a start with parallel spins.", "The band gap is indirect, from a point near k = (0.13, 0.93, 0) to a point near k = (0, 0, 0.31). The least direct gap lies at Γ. Here k is in the reciprocal axes of the conventional cell."]}, "run_times": {"relaxation_and_ground_state": ["The learned potential PET-MAD, first guess at the structure, which DFT may not use (20 atoms): 11 s on 4 vCPUs (Intel Xeon).", "r²SCAN single point, 3 runs (20 atoms): from 11 s (24 k-points) to 33 s (48 k-points, spin-polarised) on 4 vCPUs, summing to 75 s.", "r²SCAN relaxation (20 atoms, 48 k-points, 7 steps): 24 s on 4 vCPUs (Intel Xeon Platinum 8488C).", "r²SCAN single point with band energies (20 atoms, 48 k-points, bands at 68 k-points): 13 s on 16 vCPUs (AMD EPYC).", "r²SCAN single point with band energies, 2 runs (20 atoms, 48 k-points): 14 s (bands at 7 k-points) and 24 s (bands at 29 k-points) on 4 vCPUs (AMD EPYC).", "r²SCAN+SOC single point with band energies (20 atoms, 24 k-points, bands at 14 k-points): 20 s on 16 vCPUs (AMD EPYC).", "Together these used 19 vCPU-minutes."]}}